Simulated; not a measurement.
{"formula": "V6O5F19", "space_group": "P1", "property": "refractive index and optical absorption", "method": {"name": "r²SCAN+U+rVV10 by independent particles, moved to HSE06's gap, without excitons, local fields, phonons or spin–orbit coupling", "program": "dft", "known_error": "We have no test on magnets, and in our tests on 54 other crystals with direct gaps over 1.2 eV, it missed the refractive index measured below the gap by 3% on average."}, "notes": ["In a magnet one shift for all transitions is crude, and those within an ion's own shell, which colour many such crystals, are missing. Local fields would lower the index and the absorption most for light polarised perpendicular to its layers. In our tests on four layered semiconductors, that index less the one within the layers was 0.2 to 0.6 too high, so a large birefringence may be half the real one, and a small one many times too small or of the wrong sign.", "The onsets share the error of HSE06's gap. In our tests on seven magnetic oxides of Ti or V, HSE06's gap was 0.9 to 2.2 eV wider than the measured one.", "The remaining notes are on the crystal's structure and ground state.", "In our tests on five chlorides and bromides, the gap in r²SCAN with a U was up to 1.5 eV too narrow. We have tested no fluoride, whose gap may be several eV too narrow.", "r²SCAN+U+rVV10 can choose the wrong magnetic order, or give one to a crystal that really has none.", "A U can give moments to a compound with one d electron that really has none, as it does the metal SrVO₃, and VO₂, whose ions really pair."], "caution": "Some of these results are doubtful; see the notes after them.", "values": {"refractive_index_at_long_wavelengths": 1.84, "electronic_permittivity": 3.38, "refractive_index_at_589_nm": 1.88, "refractive_index_at_589_nm_by_polarisation": {"at 38° from a": 1.84, "at 4° from c": 1.88, "at 39° from b": 1.93}, "birefringence_at_long_wavelengths": 0.076, "birefringence_at_589_nm": 0.085, "abbe_number": 25, "onset_of_direct_absorption_at_1_per_μm_eV": 3.59, "onset_above_band_gap_eV": 0.08, "onset_of_direct_absorption_at_10_per_μm_eV": 5.25, "direct_absorption_at_589_nm_per_μm": 0, "efficiency_of_an_ideal_solar_cell_0.5_μm_thick_by_direct_absorption_percent": 0.8}, "structure": {"cell": {"a": 5.042, "b": 5.377, "c": 13.729, "alpha": 81.16, "beta": 89.94, "gamma": 89.49}, "sites": [["V", "1a", 0, 0, 0], ["V", "1a", -0.0065, 0.5608, 0.6661], ["V", "1a", 0.0994, 0.273, 0.3426], ["V", "1a", 0.4783, 0.0303, 0.6728], ["V", "1a", 0.535, 0.5018, 0.9998], ["V", "1a", 0.5976, 0.742, 0.3266], ["O", "1a", 0.3403, 0.4478, 0.3666], ["O", "1a", 0.3092, 0.7786, 0.7], ["O", "1a", 0.7083, 0.7518, 0.9709], ["O", "1a", 0.84, 0.5648, 0.3021], ["O", "1a", 0.8241, 0.2517, 0.9713], ["F", "1a", 0.1255, 0.284, 0.2163], ["F", "1a", 0.1204, 0.9428, 0.8867], ["F", "1a", 0.1285, 0.6185, 0.5493], ["F", "1a", 0.2011, 0.2583, 0.7005], ["F", "1a", 0.2267, 0.6226, 0.0362], ["F", "1a", 0.2328, -0.0375, 0.3689], ["F", "1a", 0.3049, 0.1191, 0.0366], ["F", "1a", 0.403, 0.78, 0.2207], ["F", "1a", 0.403, 0.1248, 0.5495], ["F", "1a", 0.4119, 0.4433, 0.8873], ["F", "1a", 0.6253, 0.725, 0.4532], ["F", "1a", 0.6241, 0.065, 0.7844], ["F", "1a", 0.6276, 0.3902, 0.1201], ["F", "1a", 0.7055, 0.3878, 0.6357], ["F", "1a", 0.7304, 0.0492, 0.3009], ["F", "1a", 0.7934, 0.8806, 0.635], ["F", "1a", 0.9015, 0.8895, 0.1197], ["F", "1a", 0.9051, 0.2338, 0.4487], ["F", "1a", 0.9103, 0.5622, 0.7883]], "relaxed_in": "r²SCAN+U+rVV10 (U = 1 eV on V)", "starting_structure": "a calculated one from the Materials Project"}, "ground_state": {"method": "r²SCAN+U+rVV10", "program": "dft", "energy_above_hull_meV_per_atom": 21, "magnetic_order": "antiferromagnetic"}, "notes_on_the_results": {"notes": ["Every transition is moved up by 1.61 eV, which makes the least direct gap 3.51 eV, as in HSE06. That is also its band gap, to within 0.02 eV.", "The transition across r²SCAN+U+rVV10's least direct gap is forbidden or nearly so: its Kane energy 2|p|²/m is under 0.01 eV. The first transition at that point whose mean Kane energy is 1 eV or more lies 2.71 eV higher.", "Some polarisation reaches 1 per μm at 3.55 eV, but from 4.20 to 4.65 eV none does, and only at 5.20 eV do they all. The first polarisation lies at 27° from b and the last nearly perpendicular to the ab plane, 74° apart. In between, the strongest absorption falls back to 0.01 per μm, at 4.33 eV.", "Up to 11 eV, the mean ε₂, smoothed by 0.1 eV, has peaks of 0.43 at 4.0 eV, 1.8 at 5.5 eV, 8.3 at 6.5 eV and 3.6 at 9.9 eV.", "A weaker band lies below the main absorption, and the onset at 1 per μm may be either's.", "The remaining notes are on the crystal's structure and ground state.", "The crystal's relaxation moved far from the starting structure.", "Another structure of this formula, one from the Materials Project in space group P1 too but with its atoms arranged differently, lies 5 meV per atom below the crystal."]}, "run_times": {"this_property": ["HSE06 single point with band energies (60 atoms, 12 k-points, bands at 5 k-points, spin-polarised): 3.9 min on 32 vCPUs (AMD EPYC).", "r²SCAN+U+rVV10 single point with independent-particle optics (60 atoms, 60 k-points, 30-point k-mesh for the optics, 465 bands, k·p interpolation between the k-points, spin-polarised): 5.0 min on 16 vCPUs (AMD EPYC).", "r²SCAN+U+rVV10 single point with independent-particle optics (60 atoms, 60 k-points, 1 k-point for the optics, 142 empty bands, spin-polarised): 7.4 min on 16 vCPUs (AMD EPYC).", "Together these used 5.4 vCPU-hours."]}}